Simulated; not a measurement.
{"formula": "TaON", "space_group": "I4_1md", "property": "lattice thermal conductivity", "of": {"temperature_K": 600}, "method": {"name": "the phonons' Boltzmann equation with three-phonon, four-phonon and isotope scattering, and wave-like tunnelling between branches, on forces from r²SCAN", "program": "The DFT code, phono3py 4.13 and FourPhonon 1.3, with our own scripts for the force constants", "known_error": "In our test of r²SCAN near 300 K on 7 crystals with such strongly damped phonons, it was typically a factor of 1.4 from the measured value, and mostly too low."}, "notes": ["The crystal is taken as perfectly ordered, and any mixing of its elements on one kind of site, as in a solid solution, would usually lower the conductivity, and greatly if their masses differ widely.", "The conductivity is a mean over directions, for the perfect lattice as it is at 0 K, whether or not that survives to this temperature.", "The force constants were fitted to the forces in 156 randomly displaced supercells, with Born charges found by perturbation theory with r²SCAN.", "The strongest bonds set the cubic forces' share, which says little of a loosely held atom.", "The carriers' medians are weighted by the heat that each mode carries, and that of the free path needn't be the product of the other two. These medians follow whichever modes still carry the heat, so more scattering can raise them.", "The carriers' speed along a direction is only its part that way, and the figures that name no direction are of the mean.", "Branches are counted from the lowest at each wavevector.", "The phonons' mesh has 2,250 wavevectors, and a listed mode's share of the heat is that of all its equivalent wavevectors together. The modes nearest Γ also stand for the longer waves that the mesh misses, so their shares, and those of the lowest frequencies, depend on the mesh. The four-phonon rates are sampled at random, so the lifetime and share of a mode that is scattered mostly that way can be far off.", "Tunnelling between branches is in the conductivity, and is left out of the shares of the heat and of the medians.", "Wavevectors q are in the reciprocal axes of the conventional cell.", "The values leave out spin–orbit coupling.", "The remaining notes are on the crystal's structure and ground state.", "The gap in r²SCAN is typically 20 to 30% too narrow, by our tests."], "caution": "Some of these results are doubtful; see the notes after them.", "structure": {"cell": {"a": 3.907, "c": 10.279}, "sites": [["Ta", "4a", 0, 0, 0], ["O", "4a", 0, 0, 0.2279], ["N", "4a", 0, 0, 0.8112]], "relaxed_in": "r²SCAN", "starting_structure": "a calculated one from the Alexandria database"}, "values": {"conductivity_W_per_m_K": 5.9, "conductivity_by_axis_W_per_m_K": {"a": 7.3, "b": 7.3, "c": 3.1}, "isotopically_pure_conductivity_W_per_m_K": 5.9, "conductivity_in_100_nm_grains_W_per_m_K": 4.1, "conductivity_by_axis_within_one_100_nm_grain_W_per_m_K": {"a": 5.3, "b": 5.3, "c": 1.8}, "frequency_below_which_heat_is_carried_in_100_nm_grains_cm-1": {"50%": 113, "90%": 367}, "percent_of_heat_by_the_lowest_three_branches_in_100_nm_grains": 64, "lattice_thermal_diffusivity_mm2_per_s": 2.1, "isochoric_heat_capacity_MJ_per_m3_K": 2.88, "heat_carriers": {"median_free_path_nm": 17, "median_speed_km_per_s": 2.8, "median_lifetime_ps": 4.9, "percent_of_heat_capacity_that_carries_half_the_heat": 1.1}, "heat_carriers_along_the_best_direction": {"median_speed_km_per_s": 2.6, "median_lifetime_ps": 3.6, "percent_of_heat_capacity_that_carries_half_the_heat": 1.0}, "heat_carriers_along_the_worst_direction": {"median_speed_km_per_s": 2.2, "median_lifetime_ps": 25, "percent_of_heat_capacity_that_carries_half_the_heat": 0.09}, "frequency_below_which_heat_is_carried_cm-1": {"50%": 62, "90%": 243}, "percent_of_heat_by_frequency_cm-1": {"0 to 100": 63, "100 to 200": 23, "200 to 300": 7, "300 to 400": 2, "400 to 500": 0, "500 to 600": 2, "over 600": 3}, "percent_of_heat_by_branch": {"1": 33, "2": 20, "3": 23, "4": 5, "5": 5, "6": 2, "7 to 18": 13}, "modes_that_carry_the_most_heat": [{"branch": 2, "at": "q = (1/15, 0, 0)", "equivalent_wavevectors": 4, "frequency_cm-1": 15, "speed_km_per_s": 2.6, "lifetime_ps": 340, "percent_of_heat": 6.9}, {"branch": 1, "at": "q = (1/15, 0, 0)", "equivalent_wavevectors": 4, "frequency_cm-1": 15, "speed_km_per_s": 2.8, "lifetime_ps": 210, "percent_of_heat": 4.8}, {"branch": 1, "at": "q = (1/15, 0, 1/5)", "equivalent_wavevectors": 8, "frequency_cm-1": 23, "speed_km_per_s": 2.6, "lifetime_ps": 120, "percent_of_heat": 4.4}, {"branch": 1, "at": "q = (1/15, 1/15, 0)", "equivalent_wavevectors": 4, "frequency_cm-1": 21, "speed_km_per_s": 2.8, "lifetime_ps": 120, "percent_of_heat": 2.5}, {"branch": 3, "at": "q = (0, 0, 1/5)", "equivalent_wavevectors": 2, "frequency_cm-1": 35, "speed_km_per_s": 5.4, "lifetime_ps": 39, "percent_of_heat": 2.0}, {"branch": 3, "at": "q = (1/15, 0, 1/5)", "equivalent_wavevectors": 8, "frequency_cm-1": 52, "speed_km_per_s": 6.1, "lifetime_ps": 8.7, "percent_of_heat": 1.8}, {"branch": 1, "at": "q = (2/15, 1/15, 0)", "equivalent_wavevectors": 8, "frequency_cm-1": 35, "speed_km_per_s": 3.1, "lifetime_ps": 38, "percent_of_heat": 1.6}, {"branch": 1, "at": "q = (0, 0, 1/5)", "equivalent_wavevectors": 2, "frequency_cm-1": 16, "speed_km_per_s": 2.4, "lifetime_ps": 130, "percent_of_heat": 1.4}], "heat_capacity_weighted_anharmonic_linewidth_percent_of_frequency": 5.2, "cubic_forces_at_classical_thermal_displacements_percent_of_harmonic": 18, "four_phonon_percent_of_heat_carrying_phonons_scattering": 18, "tunnelling_percent_of_conductivity": 8}, "ground_state": {"method": "r²SCAN", "program": "dft", "energy_above_hull_meV_per_atom": 74, "magnetic_order": "none"}, "notes_on_the_results": {"notes": ["The conductivity would be 22% higher without four-phonon scattering, and unchanged in the relaxation-time approximation.", "Our own correction for the longest sound waves, which phono3py's mesh samples poorly, gives 11% of the conductivity.", "The grains' walls are taken to scatter every phonon. The conductivity in grains includes 0.50 W/(m K) of tunnelling, which was calculated again with the walls' scattering added to the modes' widths. The values by axis within one grain include tunnelling.", "Tunnelling isn't calculated again for the mean values without four-phonon scattering and with one isotope of each element, but is held at 0.50 W/(m K).", "By the fitted force constants, the lowest optical mode at Γ is 103 cm⁻¹, moving the atoms mostly perpendicular to c, with 98% of its kinetic energy on Ta; and the lowest mode of the waves that double the cell, at the zone-boundary point q = (0, 0, 1), is 52 cm⁻¹, moving the atoms mostly perpendicular to c, with 86% of its kinetic energy on Ta. A mode can be low because its atoms are heavy, so these shares needn't show which atom is held most loosely.", "At 600 K its phonons are strongly damped. Heat then also shifts their frequencies, which is left out, and can change the value by a third or more.", "A separate calculation of its harmonic spectrum, by frozen waves, found no imaginary mode at its own wavevectors.", "The remaining notes are on the crystal's structure and ground state.", "The crystal lies 74 meV per atom above another structure of this formula, a measured one (COD 1525454) in space group P2_1/c."]}, "run_times": {"this_property": ["Drawing of randomly displaced supercells: 2 s on 4 vCPUs (AMD EPYC).", "r²SCAN single point, 158 runs: from 6 s (18 atoms, 18 k-points) to 23 s (30 atoms, 20 k-points) on 4 vCPUs (AMD EPYC), summing to 34 min.", "r²SCAN single point, 2 runs (30 atoms, 48 k-points): 9 to 11 s each on 16 vCPUs (AMD EPYC).", "r²SCAN DFPT permittivity and Born charges with their ground state (6 atoms, 200 k-points, further k-points of its own for the field's response): 15 s on 4 vCPUs (AMD EPYC).", "phono3py and FourPhonon, phonon Boltzmann transport with three-phonon scattering and randomly sampled four-phonon processes, after a fit of force constants to given forces (6 atoms, 2,250 three-phonon q-points): 4.8 min on 16 vCPUs (AMD EPYC).", "Together these used 3.7 vCPU-hours."]}}